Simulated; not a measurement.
{"formula": "Cs2AsBr5", "space_group": "I4mm", "property": "electric field gradients and quadrupole couplings", "method": {"name": "r²SCAN+rVV10", "program": "dft", "known_error": "In our tests on 74 crystals, 83 quadrupole couplings of various elements lay typically 10% from the measured ones, and within 25% four times in five, though small ones can be far off."}, "notes": ["The gradients are for atoms at rest. Vzz is the tensor's principal value of largest size. A coupling is the size of eQVzz/h, for the isotope's tabulated quadrupole moment Q (Stone, IAEA, INDC(NDS)-0833, 2021). A site's number counts its element's sites in the structure's order.", "The remaining notes are on the crystal's structure and ground state.", "The gap of a halide in r²SCAN+rVV10 is typically 25 to 35% too narrow, by our tests."], "values": {"sites": {"Cs": {"Vzz_1e21_V_per_m2": 2.49, "asymmetry": 0.75, "isotope": "133Cs", "quadrupole_coupling_size_MHz": 0.206, "highest_NQR_line_MHz": 0.042}, "As": {"Vzz_1e21_V_per_m2": -5.71, "asymmetry": 0.0, "isotope": "75As", "quadrupole_coupling_size_MHz": 42.9, "highest_NQR_line_MHz": 21.5}, "Br1": {"Vzz_1e21_V_per_m2": 57.5, "asymmetry": 0.0, "Vzz_axis": "along c (towards a neighbouring As)", "isotope": "79Br", "quadrupole_coupling_size_MHz": 429, "highest_NQR_line_MHz": 215}, "Br2": {"Vzz_1e21_V_per_m2": 27.7, "asymmetry": 0.11, "Vzz_axis": "at right angles to c (towards a neighbouring As)", "isotope": "79Br", "quadrupole_coupling_size_MHz": 207, "highest_NQR_line_MHz": 103}}}, "structure": {"cell": {"a": 7.91, "c": 9.747}, "sites": [["Cs", "4b", 0, 0.5, 0], ["As", "2a", 0, 0, 0.2353], ["Br", "2a", 0, 0, 0.9925], ["Br", "8c", 0.2376, 0.2376, 0.25]], "relaxed_in": "r²SCAN+rVV10", "starting_structure": "a calculated one from the Open Quantum Materials Database"}, "ground_state": {"method": "r²SCAN+rVV10", "program": "dft", "energy_above_hull_meV_per_atom": 39, "magnetic_order": "none"}, "notes_on_the_results": {"notes": ["By Löwdin's projections, Br1's p orbital along the axis of Vzz holds 1.36 electrons, and the two across it 1.89 each on average; Br2's p orbital along the axis of Vzz holds 1.61 electrons, and the two across it 1.86 each on average. These counts move charge from anions to cations, so they compare only between sites with like neighbours, and to about 0.03 electron. In our tests such counts followed large changes of a gradient, but not always those of about 10%."]}, "run_times": {"this_property": ["r²SCAN+rVV10 single point with electric field gradients (8 atoms, 5×5×5 k-mesh): 23 s on 4 vCPUs (Intel Xeon).", "r²SCAN+rVV10 single point (8 atoms, 5×5×5 k-mesh): 28 s on 4 vCPUs (Intel Xeon).", "Together these used 3.4 vCPU-minutes."]}}